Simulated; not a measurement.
{"formula": "SbI2F6", "space_group": "P-1", "property": "effective masses", "method": {"name": "r²SCAN+rVV10 without spin–orbit coupling or phonons, as the bare bands' conductivity masses, averaged over each edge's carriers at 300 K", "program": "Our DFT code and BoltzTraP2 26.3.1", "known_error": "We have no test on crystals of molecules or on bands as narrow as its electrons', whose masses depend strongly on the functional, and whose real carriers often hop as small polarons."}, "notes": ["A carrier's mass is the harmonic mean over directions.", "The distance to the next band is the least at one k-point, among the states within 0.1 eV of the edge.", "A density-of-states mass gives the effective density of states at 300 K, and can lie under the conductivity mass where a band isn't parabolic.", "Spin–orbit coupling on its heavy atoms can change the masses markedly.", "Coordinates of k are in the reciprocal axes of the conventional cell."], "caution": "Some of these results are doubtful; see the notes after them.", "structure": {"cell": {"a": 5.728, "b": 7.855, "c": 8.159, "alpha": 76.94, "beta": 78.95, "gamma": 80.41}, "sites": [["Sb", "2i", 0.0614, 0.2004, 0.1789], ["I", "2i", 0.3829, 0.6115, 0.2683], ["I", "2i", 0.3813, 0.2532, 0.5616], ["F", "2i", 0.0599, 0.6699, 0.0186], ["F", "2i", 0.0798, 0.6223, 0.6945], ["F", "2i", 0.189, 0.0758, 0.3797], ["F", "2i", 0.2168, 0.9129, 0.7455], ["F", "2i", 0.2207, 0.02, 0.0654], ["F", "2i", 0.3384, 0.3192, 0.1162]], "relaxed_in": "r²SCAN+rVV10", "starting_structure": "a calculated one from the Materials Project"}, "values": {"electron_mass_mₑ": 18, "electron_masses_by_direction_mₑ": {"at 17° from [1−11]": 12, "at 20° from [110]": 20, "at 11° from [1−1−1]": 32}, "electron_density_of_states_mass_mₑ": 11, "effective_density_of_conduction_states_at_300_K_per_cm3": 9e+20, "conduction_bottom_at": "zone-boundary point k = (0.5, 0, 0.5)", "distance_to_the_next_conduction_band_eV": 1.14, "hole_mass_mₑ": 2.3, "hole_masses_by_direction_mₑ": {"at 2° from a": 1.0, "at 12° from b": 4.1, "at 5° from the normal to the ab plane": 14}, "hole_density_of_states_mass_mₑ": 2.9, "effective_density_of_valence_states_at_300_K_per_cm3": 1.2e+20, "valence_top_at": "zone-boundary point k = (0.5, 0, 0)", "distance_to_the_next_valence_band_eV": 0.47}, "ground_state": {"method": "r²SCAN+rVV10", "program": "our DFT code", "energy_above_hull_meV_per_atom": 0, "magnetic_order": "none"}, "notes_on_the_results": {"notes": ["The gap of these bands, 0.58 eV, is well under HSE06's with spin–orbit coupling, 1.20, so their edges may be other states than the real ones, or have other shapes.", "The remaining notes are on the crystal's structure and ground state.", "An estimate puts this formula's other structure higher. It rests on a stored DFT result in VASP's r²SCAN+rVV10, shifted by a fit to the scale of our DFT code's r²SCAN+rVV10. Only the shift depends on a structure that a learned potential relaxed.", "In our tests on crystals of molecules, so narrow a gap in r²SCAN+rVV10 was typically 25 to 40% narrower than HSE06's, which may itself be too narrow."]}, "run_times": {"this_property": ["Our DFT code, r²SCAN+rVV10 single point with band energies, 5 runs (18 atoms, 72 k-points): from 15 s (bands at 90 k-points) to 29 s (bands at 320 k-points) on 16 vCPUs (AMD EPYC), summing to 1.8 min.", "BoltzTraP2, band interpolation and Boltzmann transport (18 atoms, 2 bands, 410 irreducible k-points): 9 s on 4 vCPUs (Intel Xeon).", "Together these used 29 vCPU-minutes."]}}